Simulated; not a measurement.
{"material": "P-1 HfZrO₄(001) on Im-3m Ta(100)", "what": "A dielectric film's permittivity, and the inverse capacitance of its ideal interface, calculated in r²SCAN+rVV10", "check_against_measurements": "The interface capacitance from this method failed its check against measurements, so it is only an ideal, abrupt interface's and shouldn't be taken for a real device's. On six measured capacitors it did worse than guessing, being about 60 m²/F too low for two of amorphous Al₂O₃, for which sapphire stood in, and from 7 too low to 9 too high for the others. The permittivities were far better than guessing, but also missed the bars that were set beforehand: the static one through a few crystals with soft modes, and the electronic one narrowly.", "cell": {"method": "Both lattices are from r²SCAN+rVV10 in VASP, and the electrode is strained to fit the film. This is the pair's smallest fit, whose faces needn't be those that would grow. The learned potential PET-MAD, with D3's dispersion, relaxed 32 placings and chose the endings and how the two lie. r²SCAN+rVV10 in our DFT code then relaxed the stack to 0.01 eV/Å, within any symmetry that it nearly had, and with the electrode's last 3 Å held where that potential left it. The DFT runs have no spin. It wasn't searched for unstable modes, and nothing tests whether the two would react.", "film": {"bulk_lattice_lengths_A": [5.118, 5.194, 5.295], "atoms": 120, "thickness_between_outer_atoms_A": 25.8, "plane_at_the_interface_before_relaxing": "2 O"}, "electrode": {"bulk_lattice_lengths_A": [3.294, 3.294, 3.294], "atoms": 30, "thickness_between_outer_atoms_A": 8.2, "plane_at_the_interface_before_relaxing": "5 Ta", "strain_in_the_plane": "−0.3% and −1.7%"}, "shortest_distance_across": "1.95 Å, from the electrode's Ta to the film's O"}, "warnings": ["The film is one ordered cell that stands in for an alloy, and its face is named on that cell's axes."], "definitions": "The permittivity is along the film's normal. For a film of thickness t, 1/C per area is t/(ε ε₀) plus this one interface's inverse capacitance, and a capacitor's other interface adds its own. t counts from where the film would begin if all its atoms had the density of its middle, and each Å by which that plane is moved into the film adds 11.29/ε m²/F. A negative value only means that the film acts thinner than t. The added oxide thickness is the same quantity in Å of SiO₂. The electrode's imperfect screening is included. A small part of that, the Fermi level's rise within its bands, was worked out from its levels outside the program. Here t counts from 1.24 Å above the electrode's highest atom. Our DFT code's own output counts t from the input's dielectric_boundary, midway between the two sides, and lacks that small part, so it prints another value.", "with_relaxed_ions": {"method": "r²SCAN+rVV10, on 4×4 k-points with 0.15 eV of Gaussian smearing. A charged sheet over the film draws in 3×10¹² electrons per cm², and the values come from a straight line through the potential's change in the film. The ions relax in its field, at 0 K, with the film free along its normal and in shear but clamped in its plane. Constant forces cancel those that the first relaxation left.", "program": "Our DFT code (PAW, 500 eV)", "known_error": "The permittivity was a median of 4% from measurements at room temperature, on 39 crystals, but four of the five measured above 30 came out 18 to 110% too high. The inverse capacitance failed its check, and in trials on about 40 stacks a thicker film, a tighter relaxation or an electrode's finer k-mesh moved it by up to 0.8 m²/F, but for one that then fell into another structure.", "errors_from_the_lines_bend_and_any_leak_alone": {"permittivity": 0.09, "inverse_capacitance_m2_per_F": 0.06}, "static_permittivity": 15.4, "inverse_interface_capacitance_m2_per_F": -0.9, "added_oxide_thickness_A": -0.3}, "with_frozen_ions": {"method": "r²SCAN+rVV10, on 4×4 k-points with 0.15 eV of Gaussian smearing. A charged sheet over the film draws in 3×10¹² electrons per cm², and the values come from a straight line through the potential's change in the film. The ions are frozen.", "program": "Our DFT code (PAW, 500 eV)", "known_error": "The permittivity was 5% too high on average, against 36 measured crystals. This inverse capacitance wasn't compared with measurements. A k-mesh twice as fine moved it by up to 0.3 m²/F on ten electrodes. VASP repeated it within 0.5 on five of the six stacks that had a value in both codes.", "errors_from_the_lines_bend_and_any_leak_alone": {"permittivity": 0.006, "inverse_capacitance_m2_per_F": 0.04}, "electronic_permittivity": 4.52, "inverse_interface_capacitance_m2_per_F": -2.7, "added_oxide_thickness_A": -0.9}, "bulk_crystal": {"method": "The dielectric response of the film's bulk crystal in r²SCAN+rVV10, along the film's normal, at 0 K and in a fixed cell", "program": "our DFT code", "known_error": "Against measurements, the electronic value was 5% too high on average (41 crystals). The static one was a median of 5% off (43), but up to 60% too high where a mode is soft, and over three times too high in rutile.", "pressure_at_this_lattice_GPa": -0.1, "static_permittivity": 15.5, "electronic_permittivity": 4.53}, "structure": {"about": "As relaxed above. The first 120 atoms are the film's.", "cell_in_the_plane_A": [[-5.106, 5.194], [-5.131, -5.194]], "symbols": "O O Hf Zr O O O O Zr Hf O O O O Hf Zr O O O O Zr Hf O O O O Hf Zr O O O O Zr Hf O O O O Hf Zr O O O O Zr Hf O O O O Hf Zr O O O O Zr Hf O O O O Hf Zr O O O O Zr Hf O O O O Hf Zr O O O O Zr Hf O O O O Hf Zr O O O O Zr Hf O O O O Hf Zr O O O O Zr Hf O O O O Hf Zr O O O O Zr Hf O O Ta Ta Ta Ta Ta Ta Ta Ta Ta Ta Ta Ta Ta Ta Ta Ta Ta Ta Ta Ta Ta Ta Ta Ta Ta Ta Ta Ta Ta Ta", "positions_A": "-6.16 -1.09 41.40; -3.81 1.58 41.07; -7.39 -2.35 40.47; -5.01 0.19 40.28; -8.64 -1.05 39.73; -1.47 1.30 39.34; -6.26 -1.39 38.82; -4.27 0.96 38.32; -7.73 -0.21 37.91; -5.46 -2.81 37.53; -3.81 3.55 37.14; -1.91 1.31 36.59; -6.59 -1.25 36.24; -4.69 1.69 35.64; -3.00 2.83 35.30; -0.78 0.23 34.89; -9.33 -0.91 34.55; -2.35 1.34 33.92; -6.99 -1.35 33.64; -5.17 -4.30 32.98; -8.56 -0.22 32.67; -6.35 -2.81 32.25; -4.62 3.48 31.94; -2.78 1.28 31.27; -7.42 -1.27 31.03; -5.58 -3.47 30.35; -3.86 2.81 30.06; -1.64 0.22 29.63; -5.03 4.31 29.34; -3.22 1.34 28.65; -7.85 -1.35 28.41; -0.90 0.88 27.73; -9.42 -0.22 27.43; -7.21 -2.82 27.01; -5.50 -1.72 26.71; -3.64 1.26 26.02; -8.29 -1.28 25.79; -6.43 -3.51 25.13; -4.72 2.80 24.81; -2.51 0.22 24.39; -5.92 -0.92 24.07; -4.08 1.33 23.40; -8.72 -1.36 23.16; -1.74 0.93 22.53; -5.18 -0.23 22.17; -2.97 2.34 21.75; -6.41 -1.70 21.42; -4.53 1.27 20.78; -4.04 3.89 20.54; -2.16 1.56 19.89; -5.60 -2.44 19.59; -3.40 0.18 19.07; -6.84 -1.07 18.77; -4.94 1.32 18.20; -4.45 3.91 17.90; -2.68 0.81 17.07; -6.13 -0.49 16.83; -4.07 2.40 16.54; -7.39 -1.94 16.16; -4.67 -3.50 16.05; -6.15 4.10 41.40; -3.82 -3.61 41.07; -7.38 2.85 40.47; -5.02 -5.00 40.28; -3.52 -1.05 39.73; -6.59 1.30 39.34; -6.24 3.81 38.82; -4.28 -4.23 38.32; -2.61 -0.21 37.91; -5.45 2.38 37.53; -3.83 -1.64 37.14; -7.03 1.31 36.59; -1.47 -1.25 36.24; -4.70 -3.51 35.64; -3.01 -2.37 35.30; -5.89 0.23 34.89; -4.21 -0.91 34.55; -7.47 1.34 33.92; -1.87 -1.35 33.64; -5.15 0.90 32.98; -3.44 -0.22 32.67; -6.33 2.39 32.25; -4.64 -1.71 31.94; -7.90 1.28 31.28; -2.31 -1.27 31.03; -5.57 1.72 30.35; -3.87 -2.38 30.06; -6.76 0.22 29.64; -5.04 -0.89 29.34; -8.34 1.34 28.66; -2.73 -1.35 28.41; -6.02 0.88 27.73; -4.31 -0.23 27.43; -7.20 2.38 27.01; -5.49 3.48 26.70; -8.75 1.27 26.04; -3.17 -1.28 25.79; -6.42 1.69 25.14; -4.74 -2.39 24.82; -7.62 0.22 24.40; -5.93 4.25 24.05; -4.08 -3.86 23.45; -3.60 -1.34 23.15; -6.84 0.94 22.53; -5.15 4.98 22.19; -2.93 -2.81 21.78; -6.43 3.62 21.30; -4.46 -3.91 20.89; -4.05 -1.28 20.51; -7.24 1.64 19.94; -5.61 2.82 19.52; -8.45 0.18 19.18; -1.91 -1.25 18.41; -5.01 -4.03 18.46; -4.48 -1.41 17.86; -7.55 0.97 17.31; -0.75 0.15 16.86; -3.01 -2.39 16.74; -6.15 3.32 15.95; -5.07 0.82 15.57; -8.65 0.12 6.00; -5.57 4.27 7.47; -8.65 0.12 9.12; -5.57 4.28 10.85; -8.70 0.17 12.43; -5.49 4.10 14.08; -2.51 -1.96 6.00; -4.56 -3.00 7.47; -2.51 -1.95 9.12; -4.59 -3.00 10.84; -2.49 -1.95 12.47; -4.54 -3.01 14.16; -5.58 -0.92 6.00; -7.63 -1.96 7.47; -5.57 -0.92 9.12; -7.62 -1.97 10.85; -5.59 -0.94 12.44; -7.62 -1.67 14.16; -4.55 2.20 6.00; -6.60 1.16 7.47; -4.54 2.19 9.12; -6.59 1.18 10.85; -4.46 2.19 12.50; -6.58 1.11 14.06; -1.48 1.16 6.00; -3.53 0.12 7.47; -1.48 1.16 9.13; -3.51 0.11 10.89; -1.51 1.14 12.63; -3.76 -0.07 14.19"}, "run_times": ["structure search with the learned potential PET-MAD and D3 (150 atoms): 359 s on 16 vCPUs (AMD EPYC).", "r²SCAN+rVV10 relaxation of the stack in our DFT code (150 atoms): 596 s on 32 vCPUs (AMD EPYC).", "r²SCAN+rVV10 gating of the stack with frozen ions in our DFT code (150 atoms): 817 s on 32 vCPUs (AMD EPYC).", "r²SCAN+rVV10 gating of the stack with relaxed ions in our DFT code (150 atoms): 2,370 s on 60 vCPUs (AMD EPYC).", "r²SCAN+rVV10 dielectric response of the bulk crystal in our DFT code (12 atoms): 99 s on 16 vCPUs (AMD EPYC)."]}